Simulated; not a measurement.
{"series": "the dangling bonds of one stack, in a stack of SiO₂ on 4H-SiC(1-100)", "what_changes": "its site", "about": "These values are gathered from the members' own records, and the series may have further members that aren't given here. A pair of members is compared in the methods that have both. The methods disagree on it if two put it in opposite orders, each by more than any stated margin, and it's otherwise too close to tell if one is within that margin. Signs are counted likewise. A percentage is null where the mean size is within the margin. Agreement between methods doesn't show that they're right.", "quantities": [{"quantity": "the level +1/0, in eV over the valence edge of 4H-SiC", "methods_and_checks": ["Plane-wave PAW DFT, with waves that fade out about a cutoff of 510 eV and end at 561, the one k-point (¼, ¼, ¼) and 0.01 eV of Gaussian smearing. The meta-GGA r²SCAN and the screened hybrid HSE06 each relaxed all the atoms, at a fixed lattice. Each cell is a periodic stack of 200 to 350 atoms or so, and a charge's images are corrected for in a model of layered dielectrics. Each charge has the lowest form that a search found near that site with the charge kept at the defect. Where a level lies outside the stack's gap, one of its charges is only metastable, and may lie several eV over a form that gives its carrier to the bands. A layer's band edges are calculated apart, in the same functional on a k-mesh, and lined up by the potential at its inner atoms. They are the bulk material's, and lack a thin layer's confinement, though a monolayer's are those of the lone sheet. A crystal's have r²SCAN's shift from spin–orbit coupling, which nothing else has, and a glass's lie in the tails of its bands. Against 10 measured levels of dangling bonds at Si and SiC under SiO₂, HSE06 was 0.58 eV off on average (28% of the gap). That failed our check, as it did no better between like cases than predicting no change. On Si its +1/0 levels were on average 0.31 eV too low (28%), and its 0/−1 levels 0.13 eV too high (12%). On SiC those of a C adatom over a second-layer C, which may not be the measured centre, were 2.01 eV too high (62%). On the hollow site, which was tried afterwards, its +1/0 level was 0.43 eV too low (13%), and its 0/−1 level 0.92 eV too high (28%). Against 46 measured levels of main-group defects in bulk crystals, placed in the middle of such stacks' channels, HSE06 gave a value for 43, and was 0.13 eV off on average (7% of the gap). That missed our marks, but beat predicting no change between like cases. Against 24 measured levels of transition metals placed likewise, HSE06 was 0.18 eV off on average (13% of the gap). That passed our check. Against 9 measured levels in insulators, which are less surely assigned, HSE06 gave a value for 7, and was 0.54 eV off on average (8% of the insulator's calculated gap), mostly too low. That missed our marks, but beat predicting no change between like cases. Against 36 measured valence offsets at insulators, HSE06 was 0.73 eV off on average (36% of their size), mostly too low. That missed our marks, but beat predicting no change between like cases. HSE06's isotropic hyperfine couplings were a median of 22% from 9 measured ones. That missed our marks, but beat predicting no change between like cases."], "members": [{"member": "a dangling bond on C, backed by three Si, 0.4 Å into the 4H-SiC from interface 1, 4H-SiC(1-100) under SiO₂ (at H161)", "HSE06": -0.35, "HISS": -0.26, "TASK": -0.56}, {"member": "a dangling bond on C, backed by three Si, 1.4 Å into the 4H-SiC from interface 2, 4H-SiC(1-100) under SiO₂ (at H163)", "HSE06": -0.2, "HISS": -0.13, "TASK": -0.41}, {"member": "a dangling bond on Si, backed by three C, 0.3 Å into the 4H-SiC from interface 1, 4H-SiC(1-100) under SiO₂ (at H162)", "HSE06": 1.57, "HISS": 1.86, "TASK": 1.24, "r²SCAN": 1.09}, {"member": "a dangling bond on Si, backed by three C, 0.4 Å into the 4H-SiC from interface 2, 4H-SiC(1-100) under SiO₂ (at H164)", "note": "In r²SCAN charge 0 lies 2.05 eV lower, by its relaxation alone, once the defect has moved to a site nearby, which isn't counted here.", "HSE06": 2.41, "HISS": 2.75, "TASK": 2.33, "r²SCAN": 1.95}], "agreement": {"margin": 0.05, "HISS against HSE06": {"on_each_member's_sign": {"agree": 4, "disagree": 0}, "on_each_pair's_order": {"agree": 6, "disagree": 0}, "mean_difference": 0.197, "mean_absolute_difference_as_percent_of_the_mean_size": 17.4, "mean_absolute_difference_in_changes_between_members_as_percent_of_their_mean_size": 10.0}, "TASK against HSE06": {"on_each_member's_sign": {"agree": 4, "disagree": 0}, "on_each_pair's_order": {"agree": 6, "disagree": 0}, "mean_difference": -0.208, "mean_absolute_difference_as_percent_of_the_mean_size": 18.3, "mean_absolute_difference_in_changes_between_members_as_percent_of_their_mean_size": 7.5}, "r²SCAN against HSE06": {"on_each_member's_sign": {"agree": 2, "disagree": 0}, "on_each_pair's_order": {"agree": 1, "disagree": 0}, "mean_difference": -0.47, "mean_absolute_difference_as_percent_of_the_mean_size": 23.6, "mean_absolute_difference_in_changes_between_members_as_percent_of_their_mean_size": 2.4}}}, {"quantity": "the level 0/−1, in eV over the valence edge of 4H-SiC", "methods_and_checks": ["Plane-wave PAW DFT, with waves that fade out about a cutoff of 510 eV and end at 561, the one k-point (¼, ¼, ¼) and 0.01 eV of Gaussian smearing. The meta-GGA r²SCAN and the screened hybrid HSE06 each relaxed all the atoms, at a fixed lattice. Each cell is a periodic stack of 200 to 350 atoms or so, and a charge's images are corrected for in a model of layered dielectrics. Each charge has the lowest form that a search found near that site with the charge kept at the defect. Where a level lies outside the stack's gap, one of its charges is only metastable, and may lie several eV over a form that gives its carrier to the bands. A layer's band edges are calculated apart, in the same functional on a k-mesh, and lined up by the potential at its inner atoms. They are the bulk material's, and lack a thin layer's confinement, though a monolayer's are those of the lone sheet. A crystal's have r²SCAN's shift from spin–orbit coupling, which nothing else has, and a glass's lie in the tails of its bands. Against 10 measured levels of dangling bonds at Si and SiC under SiO₂, HSE06 was 0.58 eV off on average (28% of the gap). That failed our check, as it did no better between like cases than predicting no change. On Si its +1/0 levels were on average 0.31 eV too low (28%), and its 0/−1 levels 0.13 eV too high (12%). On SiC those of a C adatom over a second-layer C, which may not be the measured centre, were 2.01 eV too high (62%). On the hollow site, which was tried afterwards, its +1/0 level was 0.43 eV too low (13%), and its 0/−1 level 0.92 eV too high (28%). Against 46 measured levels of main-group defects in bulk crystals, placed in the middle of such stacks' channels, HSE06 gave a value for 43, and was 0.13 eV off on average (7% of the gap). That missed our marks, but beat predicting no change between like cases. Against 24 measured levels of transition metals placed likewise, HSE06 was 0.18 eV off on average (13% of the gap). That passed our check. Against 9 measured levels in insulators, which are less surely assigned, HSE06 gave a value for 7, and was 0.54 eV off on average (8% of the insulator's calculated gap), mostly too low. That missed our marks, but beat predicting no change between like cases. Against 36 measured valence offsets at insulators, HSE06 was 0.73 eV off on average (36% of their size), mostly too low. That missed our marks, but beat predicting no change between like cases. HSE06's isotropic hyperfine couplings were a median of 22% from 9 measured ones. That missed our marks, but beat predicting no change between like cases."], "members": [{"member": "a dangling bond on C, backed by three Si, 0.4 Å into the 4H-SiC from interface 1, 4H-SiC(1-100) under SiO₂ (at H161)", "HSE06": 1.78, "HISS": 2.25, "TASK": 1.34, "r²SCAN": 1.38}, {"member": "a dangling bond on C, backed by three Si, 1.4 Å into the 4H-SiC from interface 2, 4H-SiC(1-100) under SiO₂ (at H163)", "HSE06": 1.71, "HISS": 2.17, "TASK": 1.28, "r²SCAN": 1.33}, {"member": "a dangling bond on Si, backed by three C, 0.3 Å into the 4H-SiC from interface 1, 4H-SiC(1-100) under SiO₂ (at H162)", "HSE06": 2.95, "HISS": 3.44, "TASK": 2.79, "r²SCAN": 2.54}, {"member": "a dangling bond on Si, backed by three C, 0.4 Å into the 4H-SiC from interface 2, 4H-SiC(1-100) under SiO₂ (at H164)", "note": "In r²SCAN charge 0 lies 2.05 eV lower, by its relaxation alone, once the defect has moved to a site nearby, which isn't counted here.", "HSE06": 2.87, "HISS": 3.38, "TASK": 2.73, "r²SCAN": 2.47}], "agreement": {"margin": 0.05, "HISS against HSE06": {"on_each_member's_sign": {"agree": 4, "disagree": 0}, "on_each_pair's_order": {"agree": 6, "disagree": 0}, "mean_difference": 0.482, "mean_absolute_difference_as_percent_of_the_mean_size": 20.7, "mean_absolute_difference_in_changes_between_members_as_percent_of_their_mean_size": 3.5}, "TASK against HSE06": {"on_each_member's_sign": {"agree": 4, "disagree": 0}, "on_each_pair's_order": {"agree": 6, "disagree": 0}, "mean_difference": -0.293, "mean_absolute_difference_as_percent_of_the_mean_size": 12.6, "mean_absolute_difference_in_changes_between_members_as_percent_of_their_mean_size": 24.3}, "r²SCAN against HSE06": {"on_each_member's_sign": {"agree": 4, "disagree": 0}, "on_each_pair's_order": {"agree": 5, "disagree": 0, "too_close_to_tell": 1}, "mean_difference": -0.398, "mean_absolute_difference_as_percent_of_the_mean_size": 17.1, "mean_absolute_difference_in_changes_between_members_as_percent_of_their_mean_size": 1.9}}}, {"quantity": "the formation energy of charge +1, in eV, from the site with its H, with atoms exchanged with their elements and the Fermi level at the valence edge of 4H-SiC", "methods_and_checks": ["Plane-wave PAW DFT, with waves that fade out about a cutoff of 510 eV and end at 561, the one k-point (¼, ¼, ¼) and 0.01 eV of Gaussian smearing. The meta-GGA r²SCAN and the screened hybrid HSE06 each relaxed all the atoms, at a fixed lattice. Each cell is a periodic stack of 200 to 350 atoms or so, and a charge's images are corrected for in a model of layered dielectrics. Each charge has the lowest form that a search found near that site with the charge kept at the defect. Where a level lies outside the stack's gap, one of its charges is only metastable, and may lie several eV over a form that gives its carrier to the bands. A layer's band edges are calculated apart, in the same functional on a k-mesh, and lined up by the potential at its inner atoms. They are the bulk material's, and lack a thin layer's confinement, though a monolayer's are those of the lone sheet. A crystal's have r²SCAN's shift from spin–orbit coupling, which nothing else has, and a glass's lie in the tails of its bands. Against 10 measured levels of dangling bonds at Si and SiC under SiO₂, HSE06 was 0.58 eV off on average (28% of the gap). That failed our check, as it did no better between like cases than predicting no change. On Si its +1/0 levels were on average 0.31 eV too low (28%), and its 0/−1 levels 0.13 eV too high (12%). On SiC those of a C adatom over a second-layer C, which may not be the measured centre, were 2.01 eV too high (62%). On the hollow site, which was tried afterwards, its +1/0 level was 0.43 eV too low (13%), and its 0/−1 level 0.92 eV too high (28%). Against 46 measured levels of main-group defects in bulk crystals, placed in the middle of such stacks' channels, HSE06 gave a value for 43, and was 0.13 eV off on average (7% of the gap). That missed our marks, but beat predicting no change between like cases. Against 24 measured levels of transition metals placed likewise, HSE06 was 0.18 eV off on average (13% of the gap). That passed our check. Against 9 measured levels in insulators, which are less surely assigned, HSE06 gave a value for 7, and was 0.54 eV off on average (8% of the insulator's calculated gap), mostly too low. That missed our marks, but beat predicting no change between like cases. Against 36 measured valence offsets at insulators, HSE06 was 0.73 eV off on average (36% of their size), mostly too low. That missed our marks, but beat predicting no change between like cases. HSE06's isotropic hyperfine couplings were a median of 22% from 9 measured ones. That missed our marks, but beat predicting no change between like cases."], "members": [{"member": "a dangling bond on C, backed by three Si, 0.4 Å into the 4H-SiC from interface 1, 4H-SiC(1-100) under SiO₂ (at H161)", "HSE06": 2.61, "HISS": 2.53}, {"member": "a dangling bond on C, backed by three Si, 1.4 Å into the 4H-SiC from interface 2, 4H-SiC(1-100) under SiO₂ (at H163)", "HSE06": 2.35, "HISS": 2.31}, {"member": "a dangling bond on Si, backed by three C, 0.3 Å into the 4H-SiC from interface 1, 4H-SiC(1-100) under SiO₂ (at H162)", "HSE06": 0.02, "HISS": -0.19, "r²SCAN": 0.47}, {"member": "a dangling bond on Si, backed by three C, 0.4 Å into the 4H-SiC from interface 2, 4H-SiC(1-100) under SiO₂ (at H164)", "note": "In r²SCAN charge 0 lies 2.05 eV lower, by its relaxation alone, once the defect has moved to a site nearby, which isn't counted here.", "HSE06": -0.9, "HISS": -1.15, "r²SCAN": -0.49}], "agreement": {"margin": 0.05, "all methods": {"on_each_member's_sign": {"agree": 3, "disagree": 1}, "on_each_pair's_order": {"agree": 6, "disagree": 0}}, "HISS against HSE06": {"on_each_member's_sign": {"agree": 3, "disagree": 0, "too_close_to_tell": 1}, "on_each_pair's_order": {"agree": 6, "disagree": 0}, "mean_difference": -0.145, "mean_absolute_difference_as_percent_of_the_mean_size": 9.9, "mean_absolute_difference_in_changes_between_members_as_percent_of_their_mean_size": 5.9}, "r²SCAN against HSE06": {"on_each_member's_sign": {"agree": 1, "disagree": 0, "too_close_to_tell": 1}, "on_each_pair's_order": {"agree": 1, "disagree": 0}, "mean_difference": 0.43, "mean_absolute_difference_as_percent_of_the_mean_size": 93.5, "mean_absolute_difference_in_changes_between_members_as_percent_of_their_mean_size": 4.3}}}, {"quantity": "the formation energy of charge 0, in eV, from the site with its H, with atoms exchanged with their elements", "methods_and_checks": ["Plane-wave PAW DFT, with waves that fade out about a cutoff of 510 eV and end at 561, the one k-point (¼, ¼, ¼) and 0.01 eV of Gaussian smearing. The meta-GGA r²SCAN and the screened hybrid HSE06 each relaxed all the atoms, at a fixed lattice. Each cell is a periodic stack of 200 to 350 atoms or so, and a charge's images are corrected for in a model of layered dielectrics. Each charge has the lowest form that a search found near that site with the charge kept at the defect. Where a level lies outside the stack's gap, one of its charges is only metastable, and may lie several eV over a form that gives its carrier to the bands. A layer's band edges are calculated apart, in the same functional on a k-mesh, and lined up by the potential at its inner atoms. They are the bulk material's, and lack a thin layer's confinement, though a monolayer's are those of the lone sheet. A crystal's have r²SCAN's shift from spin–orbit coupling, which nothing else has, and a glass's lie in the tails of its bands. Against 10 measured levels of dangling bonds at Si and SiC under SiO₂, HSE06 was 0.58 eV off on average (28% of the gap). That failed our check, as it did no better between like cases than predicting no change. On Si its +1/0 levels were on average 0.31 eV too low (28%), and its 0/−1 levels 0.13 eV too high (12%). On SiC those of a C adatom over a second-layer C, which may not be the measured centre, were 2.01 eV too high (62%). On the hollow site, which was tried afterwards, its +1/0 level was 0.43 eV too low (13%), and its 0/−1 level 0.92 eV too high (28%). Against 46 measured levels of main-group defects in bulk crystals, placed in the middle of such stacks' channels, HSE06 gave a value for 43, and was 0.13 eV off on average (7% of the gap). That missed our marks, but beat predicting no change between like cases. Against 24 measured levels of transition metals placed likewise, HSE06 was 0.18 eV off on average (13% of the gap). That passed our check. Against 9 measured levels in insulators, which are less surely assigned, HSE06 gave a value for 7, and was 0.54 eV off on average (8% of the insulator's calculated gap), mostly too low. That missed our marks, but beat predicting no change between like cases. Against 36 measured valence offsets at insulators, HSE06 was 0.73 eV off on average (36% of their size), mostly too low. That missed our marks, but beat predicting no change between like cases. HSE06's isotropic hyperfine couplings were a median of 22% from 9 measured ones. That missed our marks, but beat predicting no change between like cases."], "members": [{"member": "a dangling bond on C, backed by three Si, 0.4 Å into the 4H-SiC from interface 1, 4H-SiC(1-100) under SiO₂ (at H161)", "HSE06": 2.26, "HISS": 2.27, "r²SCAN": 2.15}, {"member": "a dangling bond on C, backed by three Si, 1.4 Å into the 4H-SiC from interface 2, 4H-SiC(1-100) under SiO₂ (at H163)", "HSE06": 2.15, "HISS": 2.18, "r²SCAN": 2.04}, {"member": "a dangling bond on Si, backed by three C, 0.3 Å into the 4H-SiC from interface 1, 4H-SiC(1-100) under SiO₂ (at H162)", "HSE06": 1.59, "HISS": 1.67, "r²SCAN": 1.56}, {"member": "a dangling bond on Si, backed by three C, 0.4 Å into the 4H-SiC from interface 2, 4H-SiC(1-100) under SiO₂ (at H164)", "note": "In r²SCAN charge 0 lies 2.05 eV lower, by its relaxation alone, once the defect has moved to a site nearby, which isn't counted here.", "HSE06": 1.51, "HISS": 1.6, "r²SCAN": 1.46}], "agreement": {"margin": 0.05, "all methods": {"on_each_member's_sign": {"agree": 4, "disagree": 0}, "on_each_pair's_order": {"agree": 6, "disagree": 0}}, "HISS against HSE06": {"on_each_member's_sign": {"agree": 4, "disagree": 0}, "on_each_pair's_order": {"agree": 6, "disagree": 0}, "mean_difference": 0.0525, "mean_absolute_difference_as_percent_of_the_mean_size": 2.8, "mean_absolute_difference_in_changes_between_members_as_percent_of_their_mean_size": 10.3}, "r²SCAN against HSE06": {"on_each_member's_sign": {"agree": 4, "disagree": 0}, "on_each_pair's_order": {"agree": 6, "disagree": 0}, "mean_difference": -0.075, "mean_absolute_difference_as_percent_of_the_mean_size": 4.0, "mean_absolute_difference_in_changes_between_members_as_percent_of_their_mean_size": 10.7}}}, {"quantity": "the formation energy of charge −1, in eV, from the site with its H, with atoms exchanged with their elements and the Fermi level at the valence edge of 4H-SiC", "methods_and_checks": ["Plane-wave PAW DFT, with waves that fade out about a cutoff of 510 eV and end at 561, the one k-point (¼, ¼, ¼) and 0.01 eV of Gaussian smearing. The meta-GGA r²SCAN and the screened hybrid HSE06 each relaxed all the atoms, at a fixed lattice. Each cell is a periodic stack of 200 to 350 atoms or so, and a charge's images are corrected for in a model of layered dielectrics. Each charge has the lowest form that a search found near that site with the charge kept at the defect. Where a level lies outside the stack's gap, one of its charges is only metastable, and may lie several eV over a form that gives its carrier to the bands. A layer's band edges are calculated apart, in the same functional on a k-mesh, and lined up by the potential at its inner atoms. They are the bulk material's, and lack a thin layer's confinement, though a monolayer's are those of the lone sheet. A crystal's have r²SCAN's shift from spin–orbit coupling, which nothing else has, and a glass's lie in the tails of its bands. Against 10 measured levels of dangling bonds at Si and SiC under SiO₂, HSE06 was 0.58 eV off on average (28% of the gap). That failed our check, as it did no better between like cases than predicting no change. On Si its +1/0 levels were on average 0.31 eV too low (28%), and its 0/−1 levels 0.13 eV too high (12%). On SiC those of a C adatom over a second-layer C, which may not be the measured centre, were 2.01 eV too high (62%). On the hollow site, which was tried afterwards, its +1/0 level was 0.43 eV too low (13%), and its 0/−1 level 0.92 eV too high (28%). Against 46 measured levels of main-group defects in bulk crystals, placed in the middle of such stacks' channels, HSE06 gave a value for 43, and was 0.13 eV off on average (7% of the gap). That missed our marks, but beat predicting no change between like cases. Against 24 measured levels of transition metals placed likewise, HSE06 was 0.18 eV off on average (13% of the gap). That passed our check. Against 9 measured levels in insulators, which are less surely assigned, HSE06 gave a value for 7, and was 0.54 eV off on average (8% of the insulator's calculated gap), mostly too low. That missed our marks, but beat predicting no change between like cases. Against 36 measured valence offsets at insulators, HSE06 was 0.73 eV off on average (36% of their size), mostly too low. That missed our marks, but beat predicting no change between like cases. HSE06's isotropic hyperfine couplings were a median of 22% from 9 measured ones. That missed our marks, but beat predicting no change between like cases."], "members": [{"member": "a dangling bond on C, backed by three Si, 0.4 Å into the 4H-SiC from interface 1, 4H-SiC(1-100) under SiO₂ (at H161)", "HSE06": 4.05, "HISS": 4.51, "r²SCAN": 3.53}, {"member": "a dangling bond on C, backed by three Si, 1.4 Å into the 4H-SiC from interface 2, 4H-SiC(1-100) under SiO₂ (at H163)", "HSE06": 3.87, "HISS": 4.34, "r²SCAN": 3.36}, {"member": "a dangling bond on Si, backed by three C, 0.3 Å into the 4H-SiC from interface 1, 4H-SiC(1-100) under SiO₂ (at H162)", "HSE06": 4.54, "HISS": 5.11, "r²SCAN": 4.1}, {"member": "a dangling bond on Si, backed by three C, 0.4 Å into the 4H-SiC from interface 2, 4H-SiC(1-100) under SiO₂ (at H164)", "note": "In r²SCAN charge 0 lies 2.05 eV lower, by its relaxation alone, once the defect has moved to a site nearby, which isn't counted here.", "HSE06": 4.38, "HISS": 4.98, "r²SCAN": 3.93}], "agreement": {"margin": 0.05, "all methods": {"on_each_member's_sign": {"agree": 4, "disagree": 0}, "on_each_pair's_order": {"agree": 6, "disagree": 0}}, "HISS against HSE06": {"on_each_member's_sign": {"agree": 4, "disagree": 0}, "on_each_pair's_order": {"agree": 6, "disagree": 0}, "mean_difference": 0.525, "mean_absolute_difference_as_percent_of_the_mean_size": 12.5, "mean_absolute_difference_in_changes_between_members_as_percent_of_their_mean_size": 22.2}, "r²SCAN against HSE06": {"on_each_member's_sign": {"agree": 4, "disagree": 0}, "on_each_pair's_order": {"agree": 6, "disagree": 0}, "mean_difference": -0.48, "mean_absolute_difference_as_percent_of_the_mean_size": 11.4, "mean_absolute_difference_in_changes_between_members_as_percent_of_their_mean_size": 12.8}}}]}